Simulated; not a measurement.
{"formula": "Gd2SiO5", "space_group": "P2_1/c", "property": "magnetic ground state among collinear orders", "method": {"name": "r²SCAN", "program": "dft", "known_error": "On compounds whose moments are Gd's in our tests, it told rightly whether a magnet has a net moment or is an antiferromagnet in 74 of 88, and gave a net moment to 14 of the 68 antiferromagnets."}, "notes": ["The moments are spins alone, and a site's is that within a sphere whose radius is about 0.4 of its atom's shortest bond.", "A label such as Gd1 counts that element's sites, in the structure's order.", "The gap in r²SCAN is typically 20 to 30% too narrow, by our tests."], "caution": "Some of these results are doubtful; see the notes after them.", "values": {"magnetic_order": "antiferromagnetic", "kind_of_order_is_decided_in_this_method": false, "net_moment_μB_per_formula_unit": 0.0, "site_moments_μB": {"Gd1": [6.85, -6.85], "Gd2": [6.87, -6.87]}, "list_of_orders": [{"order": "spins opposed in none of the Gd2–Gd2 pairs at 3.36 Å, all of the Gd1–Gd1 pairs at 3.52 Å and none of the Gd2–Gd2 pairs at 3.68 Å", "energy_meV_per_magnetic_atom": -2.2}, {"order": "the ground state's order (spins opposed in all of the Gd2–Gd2 pairs at 3.36 Å, all of the Gd1–Gd1 pairs at 3.52 Å and none of the Gd2–Gd2 pairs at 3.68 Å)", "energy_meV_per_magnetic_atom": -2.1}, {"order": "spins opposed in half of the Gd2–Gd2 pairs at 3.36 Å, all of the Gd1–Gd1 pairs at 3.52 Å and half of the Gd2–Gd2 pairs at 3.68 Å", "energy_meV_per_magnetic_atom": -2.1}, {"order": "parallel spins", "energy_meV_per_magnetic_atom": 0}]}, "structure": {"cell": {"a": 9.137, "b": 7.047, "c": 6.748, "beta": 107.44}, "sites": [["Gd", "4e", 0.0257, 0.1246, 0.2338], ["Gd", "4e", 0.3858, 0.1464, 0.0831], ["Si", "4e", 0.2979, 0.5867, 0.039], ["O", "4e", 0.1152, 0.637, 0.9925], ["O", "4e", 0.1165, 0.1203, 0.9479], ["O", "4e", 0.2949, 0.0695, 0.356], ["O", "4e", 0.3666, 0.0427, 0.7452], ["O", "4e", 0.404, 0.7313, 0.5494]], "relaxed_in": "r²SCAN", "starting_structure": "a calculated one from the Materials Project"}, "ground_state": {"method": "r²SCAN", "program": "dft", "energy_above_hull_meV_per_atom": 0}, "notes_on_the_results": {"notes": ["By their coarse meshes of k-points, the list's energies can be several meV off.", "The magnetic order is undecided, since the lowest states are too close to rank with confidence. One of them has a net moment of 3.5 μB per formula unit, and the values are for another. Spins are opposed in all of the Gd2–Gd2 pairs at 3.36 Å and in all of the Gd1–Gd1 pairs at 3.52 Å.", "This is the lowest state found from 52 collinear starts. The list's distances and energies, per Gd, are from rougher runs with fewer k-points, on the structure relaxed from parallel spins. With the full k-points, and relaxed only where that promised a gain, this state lies 2.1 meV per Gd below parallel spins. The gap depends on the order: in r²SCAN and on the same k-points, another state, with a net moment of 3.5 μB per formula unit, has a gap that is 0.08 eV narrower. The list leaves out further states, from −2.1 up."]}}